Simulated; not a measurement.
{"formula": "PdPtZn3Sn2", "space_group": "P6_3/mmc", "property": "Bader charges", "method": {"name": "r²SCAN, with Bader's analysis of the density", "program": "our DFT code", "known_error": "In our tests on over 100 crystals, our DFT code's and VASP's mean charges of an element differed by 0.01 e in the median, and by about 0.3 e at most, in perchlorates, where our DFT code's match a calculation with all the electrons."}, "notes": ["Sites are numbered by element in the order of the structure's list, and are given only where an element's atoms differ by 0.05 e or more.", "A Bader charge is not an oxidation state: in a salt it's usually smaller, and in an alloy it also counts how the atoms share the space.", "Our own script averages the atoms' charges, and gives any maximum of the density on a bond between two like atoms of a non-metal or metalloid to those atoms.", "Electrons between the atoms, as in an electride, count as an atom's unless the density has a maximum there.", "The values leave out spin–orbit coupling.", "The remaining notes are on the crystal's structure and ground state.", "r²SCAN puts grey tin, the reference for Sn, about 0.1 eV per atom too far below white tin, the metal (against the real difference in Mehl et al., arXiv:2010.07168). So a metal's formation energy can be about 0.1 eV too high for each Sn atom, as our fit to measured intermetallics also finds, with a wide scatter. That changes its energy above the hull only where elemental Sn is a competing phase."], "values": {"mean_charges_e": {"Pd": -0.85, "Pt": -1.29, "Zn": 0.38, "Sn": 0.5}, "charges_of_unlike_sites_e": {"Zn1": 0.44, "Zn2": 0.36}, "mean_basin_volumes_Å3": {"Pd": 20.6, "Pt": 21.8, "Zn": 13.7, "Sn": 21.8}}, "structure": {"cell": {"a": 4.335, "c": 15.599}, "sites": [["Pd", "2a", 0, 0, 0], ["Pt", "2c", "1/3", "2/3", 0.25], ["Zn", "2d", "1/3", "2/3", 0.75], ["Zn", "4e", 0, 0, 0.1687], ["Sn", "4f", "1/3", "2/3", 0.0729]], "relaxed_in": "r²SCAN", "starting_structure": "a calculated one, made by putting other elements into a structure from the Materials Project or the Crystallography Open Database and relaxing it with the learned potential PET-OMat"}, "ground_state": {"method": "r²SCAN", "program": "our DFT code", "energy_above_hull_meV_per_atom": 9, "magnetic_order": "none"}, "run_times": {"this_property": ["Our DFT code, r²SCAN single point with Bader charges (14 atoms, 576 k-points): 49 s on 4 vCPUs (AMD EPYC)."]}}